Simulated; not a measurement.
{"formula": "LiBaH3", "space_group": "Pm-3m", "property": "spin–orbit splittings at the band edges", "method": {"name": "r²SCAN with spin–orbit coupling", "program": "dft", "known_error": "In our tests on 11 semiconductors with no atom heavier than tellurium, r²SCAN's split-off energies were typically 5% under the measured ones (in Carrier and Wei, arXiv:cond-mat/0403409), while its gaps are usually too narrow, and its spin splittings have had only one test against measurement (Sakano et al., arXiv:1205.3005)."}, "notes": ["The bands, and so the gap, were made self-consistent with spin–orbit coupling, with no atom moved.", "The crystal has an inversion, which with time reversal keeps every level twofold, so no band's spins are split.", "The remaining notes are on the crystal's structure and ground state.", "The gap in r²SCAN is typically 20 to 30% too narrow, by our tests."], "caution": "The crystal's structure or ground state is in some doubt; see the notes after the results.", "values": {"r²SCAN_gap_without_the_coupling_eV": 2.89, "r²SCAN_gap_with_the_coupling_eV": 2.89, "valence_top_at": "X", "conduction_bottom_at": "M", "valence_spin_splitting_meV": 0, "valence_spin_splitting_coefficient_α_eV_Å": 0, "conduction_spin_splitting_meV": 0, "conduction_spin_splitting_coefficient_α_eV_Å": 0}, "structure": {"cell": {"a": 3.999}, "sites": [["Li", "1a", 0, 0, 0], ["Ba", "1b", 0.5, 0.5, 0.5], ["H", "3d", 0.5, 0, 0]], "relaxed_in": "r²SCAN", "starting_structure": "a calculated one from the Materials Project"}, "ground_state": {"method": "r²SCAN", "program": "dft", "energy_above_hull_meV_per_atom": 0, "magnetic_order": "none"}, "notes_on_the_results": {"notes": ["Without the coupling, neither edge is a threefold level that lies clear of the other bands, so no split-off energy is given.", "The remaining notes are on the crystal's structure and ground state.", "Learned potentials relaxed some other structures of this formula and put them higher, and DFT didn't calculate them, so one may still be lower."]}, "run_times": {"this_property": ["r²SCAN+SOC single point with band energies (5 atoms, 128 k-points, with a search for the band edges over many further k-points): 7 s on 4 vCPUs (AMD EPYC)."]}}